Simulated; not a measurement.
{"formula": "Pt(NH3)4Cl2·4NH3", "space_group": "P2_1/c", "property": "Bader charges", "method": {"name": "r²SCAN+rVV10, with Bader's analysis of the density", "program": "our DFT code", "known_error": "In our tests on over 100 crystals, our DFT code's and VASP's mean charges of an element differed by 0.01 e in the median, and by about 0.3 e at most, in perchlorates, where our DFT code's match a calculation with all the electrons."}, "notes": ["Sites are numbered by element in the order of the structure's list, and are given only where an element's atoms differ by 0.05 e or more.", "A Bader charge is not an oxidation state: in a salt it's usually smaller, and in an alloy it also counts how the atoms share the space.", "Our own script averages the atoms' charges, and gives any maximum of the density on a bond between two like atoms of a non-metal or metalloid to those atoms.", "The values leave out spin–orbit coupling.", "The remaining notes are on the crystal's structure and ground state.", "In a crystal of molecules, the gap in r²SCAN+rVV10 was typically 35 to 45% narrower than by G₀W₀ in our tests.", "With spin–orbit coupling a gap in r²SCAN+rVV10 is usually too narrow, so it needn't be nearer the real one than the gap without."], "values": {"mean_charges_e": {"Pt": 0.69, "N": -1.15, "H": 0.42, "Cl": -0.77}, "charges_of_unlike_sites_e": {"H1": 0.48, "H2": 0.4, "H3": 0.43, "H4": 0.43, "H5": 0.39, "H6": 0.48, "H7": 0.38, "H8": 0.39, "H9": 0.43, "H10": 0.39, "H11": 0.43, "H12": 0.38}, "mean_basin_volumes_Å3": {"Pt": 26.6, "N": 17.1, "H": 3.6, "Cl": 32.7}}, "structure": {"cell": {"a": 7.603, "b": 10.029, "c": 10.464, "beta": 126.28}, "sites": [["Pt", "2a", 0, 0, 0], ["N", "4e", 0.0952, 0.1642, 0.9378], ["N", "4e", 0.1845, 0.5768, 0.9597], ["N", "4e", 0.2639, 0.0189, 0.2321], ["N", "4e", 0.2889, 0.678, 0.3072], ["H", "4e", 0.0365, 0.7192, 0.6534], ["H", "4e", 0.027, 0.6085, 0.8987], ["H", "4e", 0.1856, 0.2275, 0.0323], ["H", "4e", 0.1898, 0.1395, 0.9016], ["H", "4e", 0.205, 0.5035, 0.0347], ["H", "4e", 0.2372, 0.5185, 0.812], ["H", "4e", 0.2791, 0.6546, 0.0287], ["H", "4e", 0.2885, 0.5804, 0.2805], ["H", "4e", 0.3087, 0.1167, 0.2612], ["H", "4e", 0.3483, 0.678, 0.4236], ["H", "4e", 0.3922, 0.5316, 0.7474], ["H", "4e", 0.4044, 0.7232, 0.3018], ["Cl", "4e", 0.3733, 0.1588, 0.7733]], "relaxed_in": "r²SCAN+rVV10", "starting_structure": "a measured one from the Crystallography Open Database"}, "ground_state": {"method": "r²SCAN+rVV10", "program": "our DFT code", "energy_above_hull_meV_per_atom": 0, "magnetic_order": "none"}, "notes_on_the_results": {"notes": ["The basins leave out 2% of the cell, where the density is under 0.001 electrons per bohr³."]}, "run_times": {"this_property": ["Our DFT code, r²SCAN+rVV10 single point with Bader charges (70 atoms, 60 k-points): 22 s on 16 vCPUs (AMD EPYC)."]}}